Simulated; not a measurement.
{"formula": "Cs4La3PuS8", "space_group": "R-3m", "property": "band gap", "method": {"name": "HSE06, without phonons or spin–orbit coupling", "program": "dft", "known_error": "We have no test on such magnets, and in our tests on four magnetic dioxides of actinides HSE06 missed the measured gap by 0.3 eV on average."}, "notes": ["Whether the gap is direct is left open, since the calculated cell is nearly 4 copies of a smaller one, whose bands it folds together.", "Spin–orbit coupling, which is left out, splits a partly filled f shell, and may change this gap markedly.", "The remaining notes are on the crystal's structure and ground state.", "A partly filled 5f shell has several states in r²SCAN, and a calculation can end in one that is up to 0.1 eV per atom above the lowest, with another gap and another ranking of the magnetic orders.", "r²SCAN puts the filled 5f levels of plutonium too high and the empty ones too low, so the real gap may be much wider than r²SCAN's.", "r²SCAN+rVV10 can choose the wrong magnetic order, or give one to a crystal that really has none."], "caution": "The crystal's structure or ground state is in some doubt; see the notes after the results.", "structure": {"cell": {"a": 8.556, "c": 24.066}, "sites": [["Cs", "3a", 0, 0, 0], ["Cs", "9e", 0.5, 0, 0], ["La", "9d", 0.5, 0, 0.5], ["Pu", "3b", 0, 0, 0.5], ["S", "6c", 0, 0, 0.2301], ["S", "18h", 0.1634, 0.8366, 0.5624]], "relaxed_in": "r²SCAN+rVV10", "starting_structure": "a calculated one from the Alexandria database"}, "values": {"band_gap_eV": 2.47, "gap_type": null, "least_direct_gap_eV": null, "band_gap_with_spin_orbit_eV": null}, "ground_state": {"method": "r²SCAN+rVV10", "program": "dft", "energy_above_hull_meV_per_atom": 4, "band_gap_eV": 0.95, "band_gap_with_spin_orbit_eV": 0.82, "magnetic_order": "ferromagnetic", "kind_of_order_is_decided_in_this_method": false}, "notes_on_the_results": {"notes": ["HSE06 with spin–orbit coupling isn't set up here for magnets. The change that the coupling makes in r²SCAN+rVV10 would leave a gap of 2.34 eV, but what it does to this partly filled shell there needn't hold in HSE06.", "The remaining notes are on the crystal's structure and ground state.", "The ground state's moments on plutonium are the spins alone, without the orbital moments that spin–orbit coupling brings. The real moments on plutonium, and their order, may be quite different, or they may vanish.", "The magnetic order is undecided, since the lowest states are too close to rank with confidence. The spins lie 8.6 Å or more apart and hardly couple, so they would be paramagnetic at all but the lowest temperatures."]}, "run_times": {"this_property": ["HSE06 single point with band energies (16 atoms, 16 k-points, bands at 4 k-points, spin-polarised): 7.2 min on 16 vCPUs (AMD EPYC).", "HSE06 single point with band energies (16 atoms, 16 k-points, bands at 4 k-points, spin-polarised): 8.0 min on 32 vCPUs (Intel Xeon).", "PBEsol+U single point, 2 runs (16 atoms, 9 k-points, spin-polarised): 27 to 56 s each on 4 vCPUs (Intel Xeon).", "PBEsol+U search for the lowest filling of the orbitals (16 atoms, 9 k-points, spin-polarised, light settings): 1.9 min on 4 vCPUs (Intel Xeon).", "Together these used 6.4 vCPU-hours."]}}